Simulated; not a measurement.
{"formula": "Pr6Fe13Hg", "space_group": "I4/mcm", "property": "Bader charges", "method": {"name": "r²SCAN, with Bader's analysis of the density", "program": "our DFT code", "known_error": "In our tests on ten compounds of lanthanides with 4f in the core, our DFT code's charge on the lanthanide was 0.03 to 0.08 e higher than VASP's, and no other element's differed by more."}, "notes": ["Sites are numbered by element in the order of the structure's list, and are given only where an element's atoms differ by 0.05 e or more.", "A Bader charge is not an oxidation state: in a salt it's usually smaller, and in an alloy it also counts how the atoms share the space.", "Our own script averages the atoms' charges, and gives any maximum of the density on a bond between two like atoms of a non-metal or metalloid to those atoms.", "Electrons between the atoms, as in an electride, count as an atom's unless the density has a maximum there.", "The values leave out spin–orbit coupling.", "The remaining notes are on the crystal's structure and ground state.", "Pr is calculated as trivalent, with its 4f electrons held in the core, so their moment and levels are left out. Its PAW file is pslibrary's, regenerated with an added f projector that was set by agreement with VASP.", "r²SCAN puts the magnetic metals Cr, Fe and Co too low in energy beside many of their compounds, so one that has been made can seem unstable, most of all where that element is among its competing phases.", "The ground state's values with spin–orbit coupling are our DFT code's without it, plus the changes that VASP finds in r²SCAN, since our DFT code can't add it with our PAW files that hold 4f electrons in the core.", "r²SCAN can give a metal moments that are too large, or that the real one lacks, and can choose the wrong order."], "caution": "The crystal's structure or ground state is in some doubt; see the notes after the results.", "structure": {"cell": {"a": 8.124, "c": 23.705}, "sites": [["Pr", "8f", 0, 0, 0.1082], ["Pr", "16l", 0.1614, 0.6614, 0.1872], ["Fe", "4d", 0, 0.5, 0], ["Fe", "16k", 0.0674, 0.2078, 0], ["Fe", "16l", 0.1136, 0.6136, 0.4088], ["Fe", "16l", 0.1778, 0.6778, 0.0576], ["Hg", "4a", 0, 0, 0.25]], "relaxed_in": "r²SCAN", "starting_structure": "a calculated one from the Materials Project"}, "values": {"mean_charges_e": {"Pr": 1.04, "Fe": -0.32, "Hg": -1.99}, "charges_of_unlike_sites_e": {"Pr1": 1.25, "Pr2": 0.93, "Fe1": -0.16, "Fe2": -0.16, "Fe3": -0.54, "Fe4": -0.32}, "mean_basin_volumes_Å3": {"Pr": 25.8, "Fe": 15.1, "Hg": 39.5}, "electrons_outside_the_atoms_per_formula_unit": 0.02}, "ground_state": {"method": "r²SCAN", "program": "our DFT code", "energy_above_hull_meV_per_atom": 34, "magnetic_order_without_4f_moments": "ferromagnetic", "kind_of_order_is_decided_in_this_method": false}, "notes_on_the_results": {"notes": ["The density has maxima away from the nuclei, whose 0.02 electrons per formula unit belong to no atom.", "The remaining notes are on the crystal's structure and ground state.", "The magnetic order is undecided, since the lowest states are too close to rank with confidence."]}, "run_times": {"this_property": ["Our DFT code, r²SCAN single point with Bader charges (40 atoms, 144 k-points, spin-polarised): 7.2 min on 16 vCPUs (Intel Xeon)."]}}